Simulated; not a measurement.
{"property": "energy of a planar fault", "host": "AlSb", "host_structure": "zinc-blende", "fault": "coherent twin boundary on (1 1 1)", "condition": "2×10²⁰ free electrons per cm³", "series": ["The coherent twin boundary on (1 1 1) in zinc-blende AlSb, by free carriers"], "definition": "The energy is the excess over the perfect crystal, for each unit of the fault's area. The twin is a rotated one, which keeps the crystal's polarity. The carriers have a uniform background of opposite charge in place of dopants, in the neutral crystal's lattice. The smearing weakens their binding, and a deep level can draw only on the carriers of this short cell.", "method": "r²SCAN, with plane waves and PAW, in a periodic cell of 40 atoms with no vacuum, and two boundaries in its 71 Å. The stacking defines the structure, so none was searched for. The atoms and the cell relaxed along the normal, keeping the threefold symmetry. The plane waves faded out smoothly about a cutoff of 300 eV, with Gaussian smearing of 0.1 eV, and energies are taken to zero width. It was relaxed on 12×12×1 k-points, and its energy is on 23×23×2. The DFT code's search for lower electronic states ran on each final structure, and included magnetic ones. HSE06, PBEsol and LDA repeated it as single points on r²SCAN's structures, at 300, 300 and 300 eV. The structures were scaled by 0.997 for PBEsol and 0.989 for LDA, which brings the pure host to that functional's own volume. HSE06 took the coarser mesh, and its energies add r²SCAN's change from that to the finer one. There is no spin–orbit coupling, and no vibration or temperature. Neighbours are listed out to 3.26 Å, or to 1.22 times the nearest one's distance if that is more.", "known_errors": "Against measured intrinsic, I2 and single Shockley faults in 20 semiconductors, the median error was 10% (6 mJ/m²) in r²SCAN, 11% in HSE06, 18% in PBEsol and 29% in LDA. r²SCAN missed by a factor of 1.7 to 4.6 in ZnO, where it was low, and in GaN, InN, BeO, ZnS and ZnSe, where it was high. Other stackings' energies weren't checked. Cells half as long again moved 14 faults' energies by 1.2 mJ/m² (0.5%) on average, and at most by 9 (2.5%). The effect of strain or of carriers hasn't been checked against measurements.", "fault_energy_mJ_per_m2": {"r2SCAN": 13.0, "HSE06": 11.8, "PBEsol": 9.0, "LDA": 9.6}, "agreement": "The methods agree on the sign. They span 4, or 37% of their mean size.", "at_the_fault_r2SCAN": {"energy_for_each_cell_of_the_plane_meV": 13.4, "area_of_that_cell_ang2": 16.53, "on_the_coarser_mesh_mJ_per_m2": 12.1, "expansion_along_the_normal_ang": 0.011, "layers_by_cubic_or_hexagonal_stacking": "ccccchccccccccchcccc", "nearest_inequivalent_atoms": [{"element": "Al", "height_ang": -4.91, "stacking": "cubic", "neighbours_ang": "4 Sb at 2.675", "bader_charge_e": 1.83}, {"element": "Sb", "height_ang": -2.24, "stacking": "cubic", "neighbours_ang": "4 Al at 2.675", "bader_charge_e": -1.84}, {"element": "Al", "height_ang": -1.34, "stacking": "hexagonal", "neighbours_ang": "3 Sb at 2.676, 1 Sb at 2.685", "bader_charge_e": 1.82}, {"element": "Sb", "height_ang": 1.34, "stacking": "hexagonal", "neighbours_ang": "3 Al at 2.675, 1 Al at 2.685", "bader_charge_e": -1.84}, {"element": "Al", "height_ang": 2.23, "stacking": "cubic", "neighbours_ang": "4 Sb at 2.675", "bader_charge_e": 1.83}, {"element": "Sb", "height_ang": 4.91, "stacking": "cubic", "neighbours_ang": "4 Al at 2.675", "bader_charge_e": -1.84}]}, "perfect_crystal_r2SCAN": {"space_group": "F-43m (216)", "unstrained_cell_to_which_the_indices_refer": {"a_ang": 6.178, "b_ang": 6.178, "c_ang": 6.178, "alpha": 90.0, "beta": 90.0, "gamma": 90.0}, "bulk_modulus_at_fixed_shape_and_sites_GPa": 56, "unstrained_gap_eV": 1.5, "atoms": [{"element": "Sb", "neighbours_ang": "4 Al at 2.675", "bader_charge_e": -1.84}, {"element": "Al", "neighbours_ang": "4 Sb at 2.675", "bader_charge_e": 1.83}]}, "structure_r2SCAN": {"space_group": "P6_3mc (186)", "cell_ang": [[4.368, 0.0, 0.0], [2.184, 3.783, 0.0], [0.0, 0.0, 71.358]], "atoms_ang": ["Al 0.000 0.000 -0.011", "Sb 0.000 0.000 2.665", "Al 4.368 2.522 3.556", "Sb 4.368 2.522 6.231", "Al 2.184 1.261 7.123", "Sb 2.184 1.261 9.798", "Al 0.000 0.000 10.690", "Sb 0.000 0.000 13.364", "Al 4.368 2.522 14.256", "Sb 4.368 2.522 16.929", "Al 2.184 1.261 17.825", "Sb 2.184 1.261 20.510", "Al 4.368 2.522 21.402", "Sb 4.368 2.522 24.078", "Al 0.000 0.000 24.969", "Sb 0.000 0.000 27.644", "Al 2.184 1.261 28.535", "Sb 2.184 1.261 31.211", "Al 4.368 2.522 32.102", "Sb 4.368 2.522 34.777", "Al 0.000 0.000 35.668", "Sb 0.000 0.000 38.344", "Al 2.184 1.261 39.235", "Sb 2.184 1.261 41.910", "Al 4.368 2.522 42.802", "Sb 4.368 2.522 45.477", "Al 0.000 0.000 46.369", "Sb 0.000 0.000 49.043", "Al 2.184 1.261 49.935", "Sb 2.184 1.261 52.608", "Al 4.368 2.522 53.504", "Sb 4.368 2.522 56.189", "Al 2.184 1.261 57.081", "Sb 2.184 1.261 59.757", "Al 0.000 0.000 60.648", "Sb 0.000 0.000 63.323", "Al 4.368 2.522 64.214", "Sb 4.368 2.522 66.890", "Al 2.184 1.261 67.781", "Sb 2.184 1.261 70.456"]}, "notes_on_the_results": {"doubts": ["In HSE06 the DFT code warned of excitonic_instability. That is a numerical caution on a cell with little or no gap, and not a finding."]}, "run_times": ["r²SCAN relaxation of the perfect crystal, in the DFT code (2 atoms): 8 s on 8 vCPUs (AMD EPYC).", "r²SCAN relaxation of a fault, with single points of it and of the perfect crystal, in the DFT code (40 atoms): 529 s on 16 vCPUs (Intel Xeon 6975P-C).", "HSE06 single points on r²SCAN's structures, in the DFT code (40 atoms): 2,325 s on 16 vCPUs (Intel Xeon).", "PBEsol search for the perfect crystal's volume, in the DFT code (2 atoms): 4 s on 8 vCPUs (AMD EPYC).", "PBEsol single points on r²SCAN's structures, in the DFT code (40 atoms): 333 s on 16 vCPUs (Intel Xeon 6975P-C).", "LDA search for the perfect crystal's volume, in the DFT code (2 atoms): 4 s on 8 vCPUs (AMD EPYC).", "LDA single points on r²SCAN's structures, in the DFT code (40 atoms): 268 s on 16 vCPUs (Intel Xeon)."]}